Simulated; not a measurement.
{"formula": "HgCd2Te3", "space_group": "Cmc2_1", "property": "point defect", "of": {"defect": "In on Cd's site"}, "method": {"name": "DD-RSH-CAM supercell at one k-point, with the atoms held where r²SCAN+rVV10 left them after a search in PBEsol, and corrected for its size", "program": "VASP 6.6.1, with our DFT code for the band gap and the permittivities, and pydefect 0.10.1 for the correction", "known_error": "Seventeen donors' levels were 0.19 eV from measured ones on average, but the six deeper than 0.1 eV were 0.4 off and the worst 1.7."}, "notes": ["Charges from +1 to −1 were calculated, in a supercell of 48 atoms whose images lie 11.0 Å apart. There, at one mean-value k-point, away from Γ, VASP relaxed eleven defect structures with PBEsol, and then, with r²SCAN+rVV10, the best at each charge that the defect held. A relaxation stops, often at its first step in the second functional, once it is predicted to gain under 4 meV more in the first or 8 meV in the second, and that gain is counted. One that runs out of steps may have up to 50 meV left. The size correction (after Kumagai and Oba) uses a static permittivity of 12.5 to 13.5 by axis.", "Only the nearest neighbours are listed, so longer bonds may be left out.", "A shallow level's depth isn't the hybrid's own, since the model takes its mass and permittivity from the study in r²SCAN.", "The remaining notes are on the crystal's structure and ground state.", "The ground state's two gaps alone don't show whether spin–orbit coupling has inverted the bands.", "Without spin–orbit coupling, a narrow gap in r²SCAN+rVV10 of a compound of Sb, Te, Hg or Tl can be too wide as well as too narrow.", "With spin–orbit coupling a gap in r²SCAN+rVV10 is usually too narrow, unless the bands are inverted, so it needn't be nearer the real one than the gap without."], "caution": "Some of these results are doubtful; see the notes after them.", "values": {"host_band_gap_eV": 1.4, "stable_charges": [1, 0], "transition_levels": [{"charges": "+1/0", "above_valence_band_eV": 1.4, "below_conduction_band_eV": 0.0, "kind": "shallow donor"}]}, "structure": {"cell": {"a": 13.802, "b": 7.971, "c": 7.563}, "sites": [["Hg", "4a", 0, 0.1668, 0], ["Cd", "8b", 0.1669, 0.3333, 0.4988], ["Te", "4a", 0, 0.167, 0.374], ["Te", "8b", 0.1669, 0.3338, 0.8723]], "relaxed_in": "r²SCAN+rVV10", "starting_structure": "a calculated one from the Open Quantum Materials Database"}, "ground_state": {"method": "r²SCAN+rVV10", "program": "our DFT code", "energy_above_hull_meV_per_atom": 8, "magnetic_order": "none"}, "notes_on_the_results": {"notes": ["VASP then ran DD-RSH-CAM on three of the defect's structures and on the perfect cell, with the atoms held. Those are the states that were stable in r²SCAN or might become so, and the hybrid hasn't tested any other charge. The valence-band top is the perfect cell's highest level, moved by r²SCAN's step from its k-point to the true top, and the gap of 1.4 eV is DD-RSH-CAM's by our DFT code. These values leave out spin–orbit coupling, which narrows the ground state's gap by 0.25 eV. DD-RSH-CAM's share of exact exchange falls from 100% at short range to 12% at long range, which is the inverse of the crystal's electronic permittivity, and is half way between at 0.4 Å.", "As the Fermi level rises through the gap, the defect's charge goes from +1 to 0. (+1/0) is shallow: no deeper state of its electron was found, and a hydrogen-like model with a calculated band mass of 0.082 free-electron masses binds it by under 0.01 eV. No negative state was found to be stable in the gap (though the crossing (+1/−1) lies only 0.25 eV inside the conduction band).", "Counting from the valence-band top, the study from r²SCAN+rVV10's energies, in HSE06's gap of 1.1 eV, has (+1/0) shallow, under 0.01 eV from the conduction-band bottom by a hydrogen-like model.", "At a charge of +1, it has 4 Te at 2.83 Å, where Cd had 4 Te at 2.82 Å.", "Another form of this crystal is 4 meV per atom lower, so this one may be unstable to a distortion that this supercell can't hold."]}, "run_times": {"this_property": ["Our DFT code, r²SCAN DFPT permittivity and Born charges with their ground state (12 atoms, 90 k-points, further k-points of its own for the field's response): 2.2 min on 16 vCPUs (AMD EPYC).", "Our DFT code, RPA@r²SCAN dielectric matrix at one q-point with its ground state (12 atoms, 1 k-point, 1,736 empty bands, 150 eV screening cutoff): 35 s on 16 vCPUs (AMD EPYC).", "Our DFT code, DD-RSH-CAM single point (12 atoms, 36 k-points): 5.6 min on 16 vCPUs (Intel Xeon).", "Our DFT code, r²SCAN single point, 2 runs (12 atoms): 16 s (3×3×3 k-mesh) and 32 s (90 k-points) on 4 vCPUs (AMD EPYC).", "Our DFT code, r²SCAN single point with band energies (12 atoms, 60 k-points, bands at 70 k-points): 29 s on 16 vCPUs (AMD EPYC).", "Our DFT code, r²SCAN single point with band energies (12 atoms, 60 k-points, bands at 4 k-points): 26 s on 4 vCPUs (AMD EPYC).", "Our DFT code, HSE06 single point (12 atoms, 36 k-points): 2.9 min on 16 vCPUs (AMD EPYC).", "Our DFT code, r²SCAN single point with band energies (12 atoms, 60 k-points, bands at 4 k-points): 28 s on 4 vCPUs (AMD EPYC).", "Our DFT code, r²SCAN DFPT Γ-point phonons, permittivity and Born charges with their ground state (12 atoms, 90 k-points, further k-points of its own for the field's response): 3.2 min on 16 vCPUs (AMD EPYC).", "pydefect, finite-size charge corrections, 17 runs: 2 to 3 s each on 4 vCPUs, summing to 38 s.", "Its runs, timed or not, include those on the perfect crystal, and the semilocal search for the defect's structures."]}}